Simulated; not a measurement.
{"formula": "Ba2Sn2S5", "space_group": "C2/m", "property": "Bader charges", "method": {"name": "r²SCAN+rVV10, with Bader's analysis of the density", "program": "our DFT code", "known_error": "In our tests on over 100 crystals, our DFT code's and VASP's mean charges of an element differed by 0.01 e in the median, and by about 0.3 e at most, in perchlorates, where our DFT code's match a calculation with all the electrons."}, "notes": ["Sites are numbered by element in the order of the structure's list, and are given only where an element's atoms differ by 0.05 e or more.", "A Bader charge is not an oxidation state: in a salt it's usually smaller, and in an alloy it also counts how the atoms share the space.", "Our own script averages the atoms' charges, and gives any maximum of the density on a bond between two like atoms of a non-metal or metalloid to those atoms.", "Electrons between the atoms, as in an electride, count as an atom's unless the density has a maximum there.", "The values leave out spin–orbit coupling."], "caution": "The crystal's structure or ground state is in some doubt; see the notes after the results.", "values": {"mean_charges_e": {"Ba": 1.52, "Sn": 1.27, "S": -1.11}, "charges_of_unlike_sites_e": {"S1": -0.97, "S2": -1.16, "S3": -1.14}, "mean_basin_volumes_Å3": {"Ba": 28.2, "Sn": 20.4, "S": 31.3}}, "structure": {"cell": {"a": 14.063, "b": 5.562, "c": 7.125, "beta": 114.45}, "sites": [["Ba", "4i", 0.3924, 0, 0.6873], ["Sn", "4i", 0.1513, 0, 0.8757], ["S", "2a", 0, 0, 0], ["S", "4i", 0.1514, 0, 0.5348], ["S", "4i", 0.3473, 0, 0.1098]], "relaxed_in": "r²SCAN+rVV10", "starting_structure": "a calculated one from the Alexandria database"}, "ground_state": {"method": "r²SCAN+rVV10", "program": "our DFT code", "energy_above_hull_meV_per_atom": 115, "magnetic_order": "none"}, "notes_on_the_results": {"notes": ["The remaining notes are on the crystal's structure and ground state.", "The ground state's bands, in r²SCAN+rVV10, touch or overlap only slightly, and that functional can close a real gap."]}, "run_times": {"this_property": ["Our DFT code, r²SCAN+rVV10 single point with Bader charges (9 atoms, 160 k-points): 28 s on 4 vCPUs (AMD EPYC)."]}}